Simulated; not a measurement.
{"series": "Capture at the (-1/-2) level of interstitial O, in several hosts", "what_changes": "the host", "about": "These values are gathered from the members' own records, and the series may have further members that aren't given here. A pair of members is compared in the methods that have both. The methods disagree on it if two put it in opposite orders, each by more than any stated margin, and it's otherwise too close to tell if one is within that margin. Signs are counted likewise. A percentage is null where the mean size is within the margin. Agreement between methods doesn't show that they're right.", "quantities": [{"quantity": "the level above the valence band, in eV", "methods_and_checks": ["DFT, in supercells of 120 to 224 sites, with the screened hybrid HSE06, r²SCAN with 1/ε∞ of exact exchange (DD-r²SCAN), the middle-range hybrid HISS and plain r²SCAN. Each has its own band edges and its own curves, along the line between the two charges' minima. A small v is a vacancy. HSE06's levels passed their lab check, missing 55 measured ones, mostly in Si, Ge and GaN, by 0.13 eV on average (10% of the gap), while HISS's and r²SCAN's failed it. HSE06's differences within a host missed by 0.14 eV, nearly their own mean size, its only three in oxides were about 0.4 eV too shallow, and no gate oxide or silicon nitride was checked."], "members": [{"member": "O_i in bixbyite In₂O₃", "note": "-1 is never the stable charge.", "HSE06": 2.03, "DD-r²SCAN": 2.56, "HISS": 2.45, "r²SCAN": 1.44}, {"member": "O_i in crystalline InGaZnO₄, with Ga and Zn ordered in rows", "note": "-1 is never the stable charge. Its own record has further notes.", "HSE06": 2.26, "DD-r²SCAN": 2.87, "HISS": 2.78, "r²SCAN": 1.41}, {"member": "O_i in β-Ga₂O₃", "note": "-1 is never the stable charge. Its own record has further notes.", "HSE06": 3.08, "r²SCAN": 2.27}, {"member": "O_i in hexagonal La₂O₃", "note": "-1 is never the stable charge. Its own record has further notes.", "HSE06": 1.58, "DD-r²SCAN": 2.17, "HISS": 2.16, "r²SCAN": 1.01}, {"member": "O_i in monoclinic ZrO₂", "note": "-1 is never the stable charge.", "HSE06": 2.07, "DD-r²SCAN": 2.45, "HISS": 2.59, "r²SCAN": 1.33}, {"member": "O_i in Hf₀.₅Zr₀.₅O₂ in hafnia's polar orthorhombic form, with Hf and Zr in alternate (001) planes", "note": "-1 is never the stable charge.", "HSE06": 1.75, "HISS": 2.23, "r²SCAN": 1.07}, {"member": "O_i in bixbyite Y₂O₃", "note": "-1 is never the stable charge.", "HSE06": 1.65, "DD-r²SCAN": 2.42, "HISS": 2.21, "r²SCAN": 1.05}, {"member": "O_i in monoclinic HfO₂", "note": "-1 is never the stable charge.", "HSE06": 2.11, "DD-r²SCAN": 2.58, "HISS": 2.63, "r²SCAN": 1.39}, {"member": "O_i in β-Si₃N₄", "note": "-1 is never the stable charge. Its own record has further notes.", "HSE06": 2.39, "DD-r²SCAN": 2.98, "HISS": 2.86, "r²SCAN": 1.81}, {"member": "O_i in polar orthorhombic HfO₂", "note": "-1 is never the stable charge.", "HSE06": 1.85, "DD-r²SCAN": 2.26, "HISS": 2.34, "r²SCAN": 1.17}, {"member": "O_i in rock-salt MgO", "note": "-1 is never the stable charge. Its own record has further notes.", "HSE06": 4.75, "DD-r²SCAN": 5.87, "HISS": 5.29, "r²SCAN": 4.1}, {"member": "O_i in α-Al₂O₃", "note": "-1 is never the stable charge.", "HSE06": 3.83, "DD-r²SCAN": 4.85, "HISS": 4.32, "r²SCAN": 3.14}]}, {"quantity": "the mean of the two charges' relaxation energies, in eV"}, {"quantity": "the classical barrier to capturing an electron, in eV, where the level is in the gap and the curves give one under 2.5", "methods_and_checks": ["DFT, in supercells of 120 to 224 sites, with the screened hybrid HSE06, r²SCAN with 1/ε∞ of exact exchange (DD-r²SCAN), the middle-range hybrid HISS and plain r²SCAN. Each has its own band edges and its own curves, along the line between the two charges' minima. A small v is a vacancy. These missed their lab check: half of 16 in HSE06 were 0.12 to 2.3 eV where the measured activation energy is under 0.09, so a high one doesn't show that the real capture is slow."], "members": [{"member": "O_i in bixbyite In₂O₃", "note": "-1 is never the stable charge.", "DD-r²SCAN": 0.05, "HISS": 0.05}, {"member": "O_i in crystalline InGaZnO₄, with Ga and Zn ordered in rows", "note": "-1 is never the stable charge. Its own record has further notes.", "DD-r²SCAN": 0.06, "HISS": 0.07}, {"member": "O_i in β-Ga₂O₃", "note": "-1 is never the stable charge. Its own record has further notes."}, {"member": "O_i in hexagonal La₂O₃", "note": "-1 is never the stable charge. Its own record has further notes."}, {"member": "O_i in monoclinic ZrO₂", "note": "-1 is never the stable charge."}, {"member": "O_i in Hf₀.₅Zr₀.₅O₂ in hafnia's polar orthorhombic form, with Hf and Zr in alternate (001) planes", "note": "-1 is never the stable charge."}, {"member": "O_i in bixbyite Y₂O₃", "note": "-1 is never the stable charge."}, {"member": "O_i in monoclinic HfO₂", "note": "-1 is never the stable charge. r²SCAN's rests on an extended curve."}, {"member": "O_i in β-Si₃N₄", "note": "-1 is never the stable charge. Its own record has further notes."}, {"member": "O_i in polar orthorhombic HfO₂", "note": "-1 is never the stable charge."}, {"member": "O_i in rock-salt MgO", "note": "-1 is never the stable charge. Its own record has further notes.", "DD-r²SCAN": 0.0, "HISS": 0.03}, {"member": "O_i in α-Al₂O₃", "note": "-1 is never the stable charge."}]}, {"quantity": "the classical barrier to capturing a hole, in eV, where the level is in the gap and the curves give one under 2.5", "methods_and_checks": ["DFT, in supercells of 120 to 224 sites, with the screened hybrid HSE06, r²SCAN with 1/ε∞ of exact exchange (DD-r²SCAN), the middle-range hybrid HISS and plain r²SCAN. Each has its own band edges and its own curves, along the line between the two charges' minima. A small v is a vacancy. These missed their lab check: half of 16 in HSE06 were 0.12 to 2.3 eV where the measured activation energy is under 0.09, so a high one doesn't show that the real capture is slow."], "members": [{"member": "O_i in bixbyite In₂O₃", "note": "-1 is never the stable charge. HSE06's, DD-r²SCAN's, HISS's and r²SCAN's rest on an extended curve."}, {"member": "O_i in crystalline InGaZnO₄, with Ga and Zn ordered in rows", "note": "-1 is never the stable charge. Its own record has further notes. HSE06's is not found, as the level stops moving. HISS's and r²SCAN's rest on an extended curve."}, {"member": "O_i in β-Ga₂O₃", "note": "-1 is never the stable charge. Its own record has further notes. HSE06's is 0.2 to 0.5, by where the extension begins. r²SCAN's rests on an extended curve. In HSE06 the range of the hole's barrier includes an extension from a point at which two orbitals seem to mix, which tends to be too high.", "r²SCAN": 0.08}, {"member": "O_i in hexagonal La₂O₃", "note": "-1 is never the stable charge. Its own record has further notes. HSE06's, DD-r²SCAN's, HISS's and r²SCAN's rest on an extended curve.", "HSE06": 0.03, "r²SCAN": 0.0}, {"member": "O_i in monoclinic ZrO₂", "note": "-1 is never the stable charge. HSE06's, DD-r²SCAN's, HISS's and r²SCAN's rest on an extended curve.", "HSE06": 0.07, "r²SCAN": 0.0}, {"member": "O_i in Hf₀.₅Zr₀.₅O₂ in hafnia's polar orthorhombic form, with Hf and Zr in alternate (001) planes", "note": "-1 is never the stable charge. HSE06's, DD-r²SCAN's, HISS's and r²SCAN's rest on an extended curve.", "HSE06": 0.02, "DD-r²SCAN": 0.09, "HISS": 0.06, "r²SCAN": 0.0}, {"member": "O_i in bixbyite Y₂O₃", "note": "-1 is never the stable charge. HSE06's, DD-r²SCAN's, HISS's and r²SCAN's rest on an extended curve.", "HSE06": 0.06, "r²SCAN": 0.01}, {"member": "O_i in monoclinic HfO₂", "note": "-1 is never the stable charge. HSE06's, DD-r²SCAN's, HISS's and r²SCAN's rest on an extended curve.", "HSE06": 0.07, "r²SCAN": 0.0}, {"member": "O_i in β-Si₃N₄", "note": "-1 is never the stable charge. Its own record has further notes. HSE06's, DD-r²SCAN's, HISS's and r²SCAN's rest on an extended curve.", "HSE06": 0.0, "DD-r²SCAN": 0.05, "HISS": 0.01, "r²SCAN": 0.05}, {"member": "O_i in polar orthorhombic HfO₂", "note": "-1 is never the stable charge. HSE06's, DD-r²SCAN's, HISS's and r²SCAN's rest on an extended curve.", "HSE06": 0.04, "r²SCAN": 0.0}, {"member": "O_i in rock-salt MgO", "note": "-1 is never the stable charge. Its own record has further notes. HSE06's, HISS's and r²SCAN's rest on an extended curve."}, {"member": "O_i in α-Al₂O₃", "note": "-1 is never the stable charge. HSE06's, DD-r²SCAN's and HISS's rest on an extended curve."}]}]}